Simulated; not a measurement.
{"formula": "FeIn2TiO6", "space_group": "P1", "property": "band gap and magnetic moments under pressure", "method": {"name": "r²SCAN+U (U = 2.5 eV on Fe and 1.4 eV on Ti), from cells of slightly less and more volume with the shape and atoms relaxed, at 0 K", "program": "dft", "known_error": "In our tests of r²SCAN on nine mostly stiff crystals without moments, the gap's dE/d ln V was on average 1.0 eV from the measured one and its dE/dP 7 meV per GPa, though a soft crystal's error per GPa can be many times that, and those tests say nothing of a magnet's slopes."}, "notes": ["The remaining notes are on the crystal's structure and ground state.", "In our tests on oxides, the gap in r²SCAN with a U missed measured ones by 0.5 eV on average, and was about as often too wide as too narrow.", "r²SCAN+U can choose the wrong magnetic order, or give one to a crystal that really has none."], "caution": "Some of these results are doubtful; see the notes after them.", "structure": {"cell": {"a": 5.312, "b": 5.335, "c": 5.616, "alpha": 91.2, "beta": 117.44, "gamma": 119.47}, "sites": [["Fe", "1a", 0, 0, 0], ["In", "1a", 0.4329, 0.714, 0.1531], ["In", "1a", 0.4328, 0.214, 0.6541], ["Ti", "1a", 0.0067, 0.5009, 0.5163], ["O", "1a", 0.1839, 0.7734, 0.3347], ["O", "1a", 0.1925, 0.8881, 0.8177], ["O", "1a", 0.4959, 0.6149, 0.8104], ["O", "1a", 0.5534, 0.4082, 0.332], ["O", "1a", 0.9224, 0.1402, 0.3225], ["O", "1a", 0.9236, 0.31, 0.8089]], "relaxed_in": "r²SCAN+U (U = 2.5 eV on Fe and 1.4 eV on Ti)", "starting_structure": "a calculated one from the Alexandria database"}, "values": {"gap_slope_with_pressure_meV_per_GPa": -1.6, "gap_slope_with_log_volume_eV": 0.27, "least_direct_gap_slope_with_log_volume_eV": 0.1, "log_moment_slope_with_log_volume": 0.04, "hydrostatic_bulk_modulus_GPa": 166}, "ground_state": {"method": "r²SCAN+U", "program": "dft", "energy_above_hull_meV_per_atom": 52, "band_gap_eV": 1.4, "magnetic_order": "antiferromagnetic"}, "notes_on_the_results": {"notes": ["With 2% less and more volume (steps of 0.02 in ln V), and the shape and atoms relaxed, in the same magnetic order, the pressure changes by +3.46 and −3.16 GPa, which is a bulk modulus of 166 GPa. Each 1% of volume changes a by 0.21%, b by 0.24% and c by 0.40%, and the angles too.", "The r²SCAN+U gap changes by −9 meV when squeezed and by +2 meV when stretched, so dE/d ln V is 0.27 eV and dE/dP is −1.6 meV per GPa. The two sides differ, so that slope is rough.", "The least direct gap changes by −4 meV when squeezed and by 0 meV when stretched, so its dE/d ln V is 0.10 eV and its dE/dP is −0.6 meV per GPa. The two sides differ, so that slope is rough.", "The integral of the spin density's size, which is 0.40 μB per atom, changes by −0.08% when squeezed and by +0.08% when stretched, so d ln m/d ln V is 0.04.", "A slope of under 1 eV in the volume is within the method's error, so even its sign is unsure."]}, "run_times": {"this_property": ["r²SCAN+U relaxation in a fixed cell, 11 runs (20 atoms, 168 k-points, spin-polarised): from 76 s (2 steps) to 3.2 min (6 steps) on 16 vCPUs (AMD EPYC), summing to 25 min.", "r²SCAN+U single point with band energies, 3 runs (20 atoms, 168 k-points, bands at 54 k-points, spin-polarised): 46 to 57 s each on 16 vCPUs (AMD EPYC), summing to 2.5 min.", "Together these used 7.5 vCPU-hours."]}}